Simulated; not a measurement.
{"material": "amorphous SiO₂/largely crystalline HfO₂ with an oxide layer of 75% V and 25% Ge", "family": "dipole layers between amorphous silica and largely crystalline hafnia", "design": {"dopant": "Ge", "codopant": "V", "share": 75}, "added_cations_1e14_per_cm2": {"Ge": 1.81, "V": 5.44}, "method": "Learned potentials made this structure. NEP89 quenched the two films, and PET-MAD relaxed them, and then, with every mass set to 25 u, melted the middle of the stack at 5000 K, held it at 3200 K for 4.5 ps, cooled it to 1400 K in 9 ps and then to 100 K, and relaxed it. r²SCAN at 500 eV (PAW, Γ point, dipole correction) then relaxed it for up to 12 steps, towards 0.12 eV/Å. Atoms tagged 0 stayed where the potentials put them, and those tagged 2 moved as one body. The undoped stacks' and crystalline oxides' values were calculated beforehand in the DFT code, with the same PAW files. A threshold shift is the vacuum step of a blank, which is the same stack with a layer of HfO₂, less this stack's.", "check_against_measurements": "This method missed its check: for six elements, differences between mean shifts were 0.32 V off, where 0.25 was allowed and predicting no change gives 0.44. That supports a large change's direction, and not its size. The other quantities are unchecked. No measured shift was compared for Ge. No measured shift was compared for V.", "limits": "There is no silicon channel, gate metal or fixed charge, and the layer was put at the interface by hand. The potentials have no explicit long-range electrostatics. PET-MAD's energies favour large dipoles more than r²SCAN's do, so it probably exaggerates differences between layers. The slab's free faces can set its gap. The melt's height is fixed by an assumed volume for each oxide, which the added thickness mostly repeats.", "note": "This is one small glass. Its step scatters from glass to glass by 0.6 to 1.2 V, depending on the layer, so only the mean of many is a prediction. A state's shares are as the DFT code divides it among the atoms, and another division would give other shares.", "zero_of_the_shifts": "The blank only adds HfO₂ to HfO₂, which should shift nothing, yet its vacuum step lies 0.26 ± 0.05 V from that of the stack with no layer, for an unknown cause. So the zero of these shifts is unsure by about that much, and those from the blank were mostly more negative than the measured ones.", "threshold_shift_of_all_cells_V": {"mean": -0.283, "standard_error": 0.065, "cells": 126, "mean_from_the_stack_with_no_layer": -0.012}, "r2SCAN": {"vacuum_step_hafnia_less_silica_eV": -2.116, "slab_gap_eV": 2.177, "highest_filled_state_shares": {"O": 0.95, "Si": 0.05, "Hf": 0.0, "V": 0.0, "Ge": 0.0}, "lowest_empty_state_shares": {"O": 0.29, "Si": 0.02, "Hf": 0.0, "V": 0.69, "Ge": 0.0}, "threshold_shift_V": 1.089, "largest_force_left_eV_per_angstrom": 0.074, "dopants": {"Ge": {"effective_coordination_number": 4.5, "oxygen_bond_angstrom": 1.813, "share_of_its_oxygens_on_Si": 0.0, "share_of_its_oxygens_on_Hf": 0.78}, "V": {"effective_coordination_number": 3.73, "oxygen_bond_angstrom": 1.708, "share_of_its_oxygens_on_Si": 0.39, "share_of_its_oxygens_on_Hf": 0.3}}, "Si_O_Si_bridges": 44, "oxygens_on_one_Si": 9, "O_O_bonds": 0}, "structure_from_the_learned_potentials": {"cell_angstrom": [10.5, 10.5, 30.0], "elements": "O Si O Si O O O O O O Si O Si O O O O Si O Si O O O Si O O Si O O O O Si Si Si O O Si O Si O O O O O O O Si Si Si O Si O Si Si O Si O O O O Si O Si Si O O O O O O Si O O Hf O O O O O O O Hf O O Hf O O Hf Hf Hf Hf O O O O O Hf O O O O O Hf O Hf Hf Hf O Hf O Hf Hf O O O Hf O Hf Hf O O O O Hf O O O O O O Hf O O Hf O O Hf O O Hf Hf O O O V O V O O O V O O Ge O V O O V Ge O O O O O O O V O O O", "tags": "100011000101101101011011100110011111000111001110001001111000010000000100112112122211122211122211212112212121122112112112212212222112221121122211111111111111111111111111111", "positions_angstrom": [[9.726, 0.068, 11.657], [8.499, 0.38, 6.548], [6.005, 5.307, 8.14], [9.253, 5.872, 7.083], [4.228, 4.948, 13.361], [6.859, 3.529, 10.079], [2.183, 1.842, 8.329], [8.112, 10.235, 7.991], [0.698, 2.908, 6.408], [6.357, 9.033, 9.598], [9.8, 2.844, 7.256], [8.745, 6.227, 13.309], [1.048, 2.16, 9.398], [5.594, 0.103, 7.522], [2.662, 6.189, 10.1], [2.318, 4.428, 11.828], [1.512, 9.627, 7.997], [7.728, 6.023, 12.062], [10.091, 1.973, 8.592], [9.411, 7.019, 9.948], [1.435, 3.731, 9.693], [7.318, 10.379, 5.536], [7.204, 9.81, 12.036], [2.725, 4.617, 10.193], [5.394, 2.681, 12.026], [7.854, 5.862, 6.251], [1.434, 7.113, 6.234], [0.426, 7.115, 10.444], [2.805, 8.55, 9.936], [1.994, 0.681, 5.968], [9.397, 4.352, 7.622], [1.916, 7.615, 10.955], [0.836, 0.063, 11.77], [8.378, 0.34, 12.459], [9.705, 7.881, 14.981], [6.741, 7.284, 11.72], [5.011, 2.874, 6.333], [5.503, 6.865, 6.033], [4.252, 7.87, 6.041], [8.708, 8.39, 10.423], [2.11, 3.41, 14.131], [1.263, 1.14, 10.618], [9.069, 6.907, 8.347], [4.816, 9.271, 5.325], [8.651, 5.794, 10.742], [4.224, 4.095, 9.748], [5.506, 3.974, 13.047], [2.5, 8.381, 8.389], [2.096, 2.129, 6.724], [8.59, 2.023, 6.526], [7.194, 8.626, 10.926], [5.71, 4.23, 5.752], [5.738, 3.947, 9.016], [9.894, 6.34, 14.438], [5.903, 3.418, 14.522], [6.63, 2.199, 11.014], [8.737, 0.112, 14.033], [1.685, 7.072, 7.853], [0.053, 6.23, 6.115], [9.991, 10.393, 6.242], [1.025, 9.971, 6.467], [6.745, 4.83, 12.482], [6.66, 10.376, 8.704], [6.28, 5.552, 6.539], [3.852, 8.416, 7.508], [5.303, 1.534, 5.451], [3.381, 3.003, 6.299], [5.571, 2.79, 7.878], [1.128, 8.597, 5.639], [4.904, 0.426, 16.55], [5.718, 0.02, 5.899], [2.946, 6.941, 5.548], [4.562, 5.409, 20.997], [3.425, 1.595, 17.331], [6.422, 9.249, 22.855], [4.616, 3.352, 17.071], [6.787, 8.391, 19.208], [6.42, 4.002, 22.857], [6.786, 0.244, 18.748], [8.172, 3.676, 24.667], [8.172, 8.927, 24.668], [4.67, 5.116, 23.15], [4.817, 7.894, 20.727], [1.043, 7.927, 20.625], [0.995, 9.382, 19.052], [9.921, 9.25, 22.852], [1.178, 1.234, 24.615], [8.171, 10.365, 23.142], [1.285, 4.367, 19.234], [2.914, 1.395, 20.4], [9.888, 1.416, 20.6], [9.924, 1.276, 22.661], [4.672, 1.234, 24.614], [2.918, 4.003, 22.857], [1.194, 0.882, 13.172], [6.366, 5.512, 19.097], [4.672, 10.364, 23.143], [4.793, 0.06, 21.065], [1.169, 3.674, 24.675], [10.31, 2.567, 15.221], [2.966, 3.102, 18.974], [6.421, 6.526, 22.665], [2.92, 7.78, 24.247], [8.294, 2.645, 20.442], [2.92, 2.527, 24.242], [4.716, 4.168, 19.405], [9.921, 2.53, 24.243], [9.932, 5.264, 19.101], [9.904, 6.747, 20.538], [1.167, 8.927, 24.669], [1.171, 5.114, 23.15], [8.015, 4.235, 19.16], [7.838, 1.823, 12.04], [2.924, 1.28, 22.655], [8.018, 0.077, 21.0], [2.927, 7.074, 20.657], [4.667, 3.674, 24.671], [6.533, 6.834, 20.605], [4.901, 9.336, 19.24], [9.924, 3.999, 22.856], [8.164, 1.237, 24.612], [1.97, 0.684, 18.51], [1.177, 6.486, 24.619], [1.17, 10.366, 23.142], [8.151, 5.359, 20.959], [2.926, 6.53, 22.663], [2.92, 9.254, 22.86], [9.921, 6.526, 22.665], [8.173, 6.486, 24.62], [0.854, 5.834, 13.918], [6.289, 1.506, 20.455], [6.419, 1.276, 22.656], [4.672, 8.924, 24.668], [6.422, 7.778, 24.247], [1.305, 5.44, 20.966], [1.145, 4.096, 17.133], [9.921, 7.782, 24.244], [1.588, 8.15, 17.504], [10.192, 10.216, 16.265], [6.419, 2.529, 24.24], [8.173, 5.116, 23.147], [4.671, 6.483, 24.624], [8.284, 7.934, 21.049], [4.62, 2.708, 20.855], [1.372, 2.015, 14.487], [2.297, 1.284, 15.696], [9.084, 9.516, 15.385], [3.044, 6.414, 15.971], [7.2, 1.944, 16.426], [7.068, 4.578, 16.785], [3.005, 7.171, 17.377], [1.39, 9.065, 11.812], [4.386, 0.906, 18.988], [6.593, 0.399, 16.979], [7.549, 9.593, 16.299], [10.147, 3.818, 16.42], [9.555, 5.295, 15.679], [2.584, 6.911, 12.381], [2.493, 5.408, 13.183], [8.327, 9.256, 19.69], [9.206, 3.255, 17.69], [2.929, 5.896, 18.859], [0.872, 2.722, 20.287], [9.67, 0.051, 19.156], [6.338, 3.007, 19.032], [6.477, 1.036, 9.883], [1.189, 0.191, 20.983], [6.17, 3.358, 16.234], [4.436, 8.112, 17.628], [9.632, 8.158, 18.989], [2.95, 8.94, 19.644]]}, "structure_after_r2SCAN": {"cell_angstrom": [10.5, 10.5, 30.0], "elements": "O Si O Si O O O O O O Si O Si O O O O Si O Si O O O Si O O Si O O O O Si Si Si O O Si O Si O O O O O O O Si Si Si O Si O Si Si O Si O O O O Si O Si Si O O O O O O Si O O Hf O O O O O O O Hf O O Hf O O Hf Hf Hf Hf O O O O O Hf O O O O O Hf O Hf Hf Hf O Hf O Hf Hf O O O Hf O Hf Hf O O O O Hf O O O O O O Hf O O Hf O O Hf O O Hf Hf O O O V O V O O O V O O Ge O V O O V Ge O O O O O O O V O O O", "tags": "100011000101101101011011100110011111000111001110001001111000010000000100112112122211122211122211212112212121122112112112212212222112221121122211111111111111111111111111111", "positions_angstrom": [[9.731, 0.017, 11.678], [8.499, 0.38, 6.548], [6.005, 5.307, 8.14], [9.253, 5.872, 7.083], [4.314, 4.91, 13.406], [6.863, 3.518, 10.079], [2.183, 1.842, 8.329], [8.112, 10.235, 7.991], [0.698, 2.908, 6.408], [6.365, 9.016, 9.591], [9.8, 2.844, 7.256], [8.817, 6.137, 13.279], [1.043, 2.107, 9.404], [5.594, 0.103, 7.522], [2.642, 6.116, 10.131], [2.414, 4.359, 11.879], [1.512, 9.627, 7.997], [7.757, 5.955, 12.061], [10.091, 1.973, 8.592], [9.408, 6.965, 9.948], [1.434, 3.66, 9.78], [7.318, 10.379, 5.536], [7.201, 9.751, 12.025], [2.737, 4.547, 10.229], [5.395, 2.65, 12.001], [7.854, 5.862, 6.251], [1.434, 7.113, 6.234], [0.418, 7.033, 10.456], [2.805, 8.476, 9.941], [1.994, 0.681, 5.968], [9.397, 4.352, 7.622], [1.913, 7.526, 10.951], [0.841, -0.027, 11.74], [8.371, 0.274, 12.46], [9.834, 7.742, 14.964], [6.761, 7.214, 11.722], [5.011, 2.874, 6.333], [5.503, 6.865, 6.033], [4.252, 7.87, 6.041], [8.71, 8.332, 10.442], [2.273, 3.249, 14.136], [1.254, 1.026, 10.569], [9.069, 6.907, 8.347], [4.816, 9.271, 5.325], [8.645, 5.728, 10.719], [4.232, 4.07, 9.753], [5.551, 3.898, 13.062], [2.5, 8.381, 8.389], [2.096, 2.129, 6.724], [8.59, 2.023, 6.526], [7.189, 8.568, 10.916], [5.71, 4.23, 5.752], [5.738, 3.947, 9.016], [9.946, 6.195, 14.428], [5.92, 3.216, 14.495], [6.641, 2.178, 11.007], [8.728, -0.023, 14.031], [1.685, 7.072, 7.853], [0.053, 6.23, 6.115], [9.991, 10.393, 6.242], [1.025, 9.971, 6.467], [6.803, 4.755, 12.534], [6.66, 10.376, 8.704], [6.28, 5.552, 6.539], [3.852, 8.416, 7.508], [5.303, 1.534, 5.451], [3.381, 3.003, 6.299], [5.571, 2.79, 7.878], [1.128, 8.597, 5.639], [4.94, 0.004, 16.529], [5.718, 0.02, 5.899], [2.946, 6.941, 5.548], [4.631, 4.98, 20.98], [3.48, 1.178, 17.311], [6.512, 8.816, 22.833], [4.71, 2.926, 17.073], [6.888, 7.989, 19.196], [6.51, 3.57, 22.835], [6.832, -0.144, 18.704], [8.263, 3.244, 24.646], [8.262, 8.495, 24.646], [4.76, 4.684, 23.128], [4.908, 7.465, 20.693], [1.135, 7.492, 20.622], [1.091, 8.938, 19.039], [10.011, 8.818, 22.83], [1.269, 0.801, 24.593], [8.261, 9.932, 23.12], [1.363, 3.95, 19.2], [2.972, 0.986, 20.372], [9.988, 0.977, 20.576], [10.014, 0.843, 22.639], [4.763, 0.801, 24.592], [3.008, 3.571, 22.835], [1.271, 0.78, 13.125], [6.434, 5.091, 19.097], [4.762, 9.931, 23.121], [4.912, -0.381, 21.042], [1.259, 3.241, 24.653], [10.39, 2.453, 15.11], [3.031, 2.68, 18.923], [6.511, 6.094, 22.644], [3.011, 7.347, 24.225], [8.42, 2.209, 20.364], [3.01, 2.094, 24.22], [4.789, 3.734, 19.394], [10.012, 2.097, 24.221], [10.012, 4.828, 19.109], [9.998, 6.309, 20.529], [1.257, 8.494, 24.647], [1.261, 4.682, 23.128], [8.087, 3.812, 19.124], [7.827, 1.763, 12.055], [3.014, 0.848, 22.633], [8.104, -0.355, 20.976], [3.024, 6.638, 20.633], [4.757, 3.242, 24.649], [6.624, 6.418, 20.59], [4.984, 8.917, 19.212], [10.014, 3.566, 22.834], [8.254, 0.804, 24.59], [2.028, 0.246, 18.484], [1.267, 6.054, 24.597], [1.26, 9.934, 23.12], [8.23, 4.929, 20.94], [3.016, 6.097, 22.641], [3.01, 8.822, 22.838], [10.011, 6.093, 22.643], [8.263, 6.053, 24.599], [0.907, 5.665, 13.94], [6.366, 1.073, 20.434], [6.509, 0.844, 22.634], [4.762, 8.491, 24.646], [6.512, 7.345, 24.225], [1.407, 5.002, 20.938], [1.19, 3.883, 17.101], [10.012, 7.35, 24.222], [1.664, 7.727, 17.473], [10.216, 10.082, 16.236], [6.509, 2.096, 24.218], [8.263, 4.683, 23.126], [4.761, 6.051, 24.603], [8.38, 7.504, 21.05], [4.674, 2.272, 20.835], [1.473, 1.881, 14.452], [2.321, 1.079, 15.685], [9.148, 9.347, 15.335], [3.13, 6.052, 15.897], [7.211, 1.577, 16.365], [7.113, 4.214, 16.805], [3.087, 6.76, 17.334], [1.377, 8.97, 11.804], [4.432, 0.475, 18.983], [6.632, 0.028, 16.941], [7.625, 9.259, 16.252], [10.194, 3.646, 16.358], [9.586, 5.149, 15.668], [2.595, 6.837, 12.41], [2.572, 5.346, 13.227], [8.437, 8.814, 19.683], [9.255, 2.956, 17.574], [3.008, 5.487, 18.815], [0.964, 2.286, 20.252], [9.752, -0.4, 19.141], [6.412, 2.588, 19.051], [6.492, 1.022, 9.88], [1.277, -0.246, 20.96], [6.223, 3.022, 16.187], [4.514, 7.69, 17.595], [9.727, 7.704, 18.98], [3.039, 8.505, 19.623]]}, "run_times": ["melt and quench of 2 cells with the learned potential PET-MAD, 64 runs (171 atoms): 2,425 to 5,981 s each on 4 vCPUs (AMD EPYC, Intel Xeon).", "r²SCAN relaxation, 128 runs (171 atoms): 120 to 1,253 s each on 16 vCPUs (AMD EPYC, Intel Xeon).", "HSE06 single point, 4 runs (171 atoms): 640 to 1,909 s each on 16 vCPUs (AMD EPYC, Intel Xeon)."]}